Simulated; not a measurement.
{"formula": "In2S3", "space_group": "Cc", "property": "surface energy and band edges", "of": {"face": "(1 0 0)", "terminations": ["In, with S at 0.66 Å, S at 0.74 Å and In at 3.05 Å beneath it as cut", "S, with In at 1.08 Å beneath it as cut"]}, "method": {"name": "r²SCAN+rVV10 on a slab", "program": "dft"}, "notes": ["The cut isn't flat, but goes round some atoms.", "The cut breaks 7.5 In–S (2.50 to 2.52 Å) bonds per nm², for the two new faces together.", "The slab's two sides differ, so its energy and stress are their means, and any pair of numbers is in the order of the terminations.", "The slab is bare and stoichiometric. A learned potential (PET-OMat) chose its cut.", "The remaining notes are on the crystal's structure and ground state.", "The gap in r²SCAN+rVV10 is typically 20 to 30% too narrow, by our tests."], "caution": "Some of these results are doubtful; see the notes after them.", "structure": {"cell": {"a": 6.851, "b": 11.776, "c": 6.816, "beta": 109.52}, "sites": [["In", "4a", 0, 0.083, 0], ["In", "4a", 0.0281, 0.2594, 0.5038], ["S", "4a", 0.1298, 0.4236, 0.354], ["S", "4a", 0.1426, 0.2602, 0.8926], ["S", "4a", 0.167, 0.0824, 0.3885]], "relaxed_in": "r²SCAN+rVV10", "starting_structure": "a calculated one from the Alexandria database", "slab": {"atoms": 60, "thickness_A": 19.4, "surface_cell": {"a": 6.82, "b": 11.78, "gamma": 90.0}}}, "values": {"mean_surface_energy_J_per_m2": null, "ionisation_energy_eV": null, "electron_affinity_eV": null}, "ground_state": {"method": "r²SCAN+rVV10", "program": "dft", "energy_above_hull_meV_per_atom": 67, "magnetic_order": "none"}, "notes_on_the_results": {"notes": ["As cut, the slab has an electric field inside, from a polar cut or from charge that passes between its sides, and it wasn't relaxed. Another termination of this face needn't have one. Such a field tilts a slab's levels, and makes its energy depend on its thickness. So its figures are unreliable, and none is given as a value.", "The remaining notes are on the crystal's structure and ground state.", "The crystal lies 67 meV per atom above another structure of this formula, a measured one (COD 4000813) in space group I4_1/amd."], "on_the_method": {"known_error": "None applies, since it gives no value."}}, "run_times": {"this_property": ["The learned potential PET-OMat, first guess at the structure, which DFT may not use (10 atoms): 7 s on 4 vCPUs (AMD EPYC).", "The learned potential PET-OMat, screening and relaxations of candidate slabs, 4 runs (at most 128 atoms): from 48 s (1 face) to 10 min (14 faces) on 16 vCPUs, summing to 15 min.", "r²SCAN+rVV10 single point, 24 runs: from 9 s (10 atoms, 150 k-points) to 5.4 min (100 atoms, 28 k-points, cell with vacuum) on 16 vCPUs, summing to 31 min.", "r²SCAN+rVV10 single point, 6 runs: from 8 s (10 atoms, 54 k-points) to 26 s (20 atoms, 30 k-points) on 4 vCPUs (AMD EPYC), summing to 83 s.", "r²SCAN+rVV10 relaxation in a fixed cell, 5 runs (cell with vacuum): from 18 s (30 atoms, 9 k-points, 4 steps) to 87 s (40 atoms, 36 k-points, 5 steps) on 16 vCPUs (AMD EPYC), summing to 3.6 min.", "r²SCAN+rVV10 single point with band energies, 2 runs (40 atoms, bands at 20 k-points, cell with vacuum): 35 s (9 k-points) and 1.8 min (64 k-points) on 16 vCPUs (AMD EPYC).", "r²SCAN+rVV10 single point with band energies, 2 runs (10 atoms, bands at 1 k-point): 6 s (3×3×3 k-mesh) and 8 s (36 k-points) on 4 vCPUs (AMD EPYC).", "HSE06 single point, 3 runs: from 12 s (10 atoms, 36 k-points) to 82 s (30 atoms, 9 k-points, cell with vacuum) on 16 vCPUs (AMD EPYC), summing to 1.9 min.", "Together these used 14 vCPU-hours.", "These runs were for 7 cuts of its faces together."]}}